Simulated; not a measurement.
{"formula": "PtSiSb", "space_group": "Pbca", "property": "point defect", "of": {"defect": "Sb vacancy"}, "method": {"name": "DD-RSH-CAM supercell at one k-point, with the atoms held where r²SCAN left them after a search in PBEsol, and corrected for its size", "program": "Our DFT code for the hybrid's energies, with VASP 6.6.1 for the search and the defect's orbitals, our DFT code for the band gap and the permittivities, and pydefect 0.10.1 for the correction", "known_error": "This sort of defect wasn't checked systematically, but donors' levels deeper than 0.1 eV were 0.4 eV from measured ones on average, and anion vacancies' 0.2 eV. Those checks against measurement, and any on this hybrid's levels in the notes, took its energies from VASP, and weren't repeated with our DFT code's, which are used here."}, "notes": ["Charges from +3 to −3 were calculated, in a supercell of 96 atoms whose images lie 12.8 Å apart. There, at one mean-value k-point, away from Γ, VASP relaxed 19 defect structures with PBEsol, and then, with r²SCAN, the best at each charge that the defect held. A relaxation stops, often at its first step in the second functional, once it is predicted to gain under 4 meV more in the first or 8 meV in the second, and that gain is counted. One that runs out of steps may have up to 50 meV left. The size correction (after Kumagai and Oba) uses a static permittivity of 27 to 30 by axis, from our DFT code's perturbation theory with r²SCAN. That functional gives this crystal a direct gap of only 0.39 eV, so the permittivity is a rough one, from a coarse k-mesh that avoids the points of high symmetry."], "caution": "Some of these results are doubtful; see the notes after them.", "structure": {"cell": {"a": 6.358, "b": 6.375, "c": 11.552}, "sites": [["Pt", "8c", 0.0114, 0.1188, 0.1064], ["Si", "8c", 0.1449, 0.7344, 0.5739], ["Sb", "8c", 0.1161, 0.0066, 0.3271]], "relaxed_in": "r²SCAN", "starting_structure": "a measured one from the Crystallography Open Database"}, "values": {"host_band_gap_eV": 0.16, "stable_charges": [1, 0], "transition_levels": [{"charges": "+1/0", "above_valence_band_eV": 0.06, "below_conduction_band_eV": 0.1}]}, "ground_state": {"method": "r²SCAN", "program": "our DFT code", "energy_above_hull_meV_per_atom": 0, "magnetic_order": "none"}, "notes_on_the_results": {"notes": ["Those differ slightly, which adds to the error of any difference between the runs, and can by itself fail a check.", "VASP then ran DD-RSH-CAM on four of the defect's structures and on the perfect cell, with the atoms held. Those are the states that were stable in r²SCAN or might become so, and the hybrid hasn't tested any other charge. The valence-band top is the perfect cell's highest level, moved by r²SCAN's step from its k-point to the true top, and the gap of 0.2 eV is DD-RSH-CAM's by our DFT code. These values leave out spin–orbit coupling, which widens the ground state's gap by 0.02 eV. DD-RSH-CAM's share of exact exchange falls from 100% at short range to 4% at long range, which is the inverse of the crystal's electronic permittivity, and is half way between at 0.4 Å. Where a band edge is made of d levels whose shell isn't full, DD-RSH-CAM's gap can be far too wide: by 1 to 3 eV in the monoxides from MnO to NiO (Liu et al., 2020, J. Phys.: Condens. Matter 32, 015502). In our tests it is 0.7 eV too wide in TiO₂, whose shell is empty, and in LiCoO₂, whose cobalt has no moment, it is 6.5 eV where HSE06 gives 4.2. Our DFT code then ran each of VASP's DD-RSH-CAM supercells again, with its own PAW files, starting from VASP's spins, and sought no other spin. The hybrid's energies and forces, the potentials for its size corrections and the perfect cell's levels are all our DFT code's. VASP's runs give only the shapes and heights of the defect's orbitals, which decide whether a state counts, and the atoms' shares of the spin.", "As the Fermi level rises through the gap, the defect's charge goes from +1 to 0. (+1/0) lies 0.06 eV above the valence-band top and 0.10 eV below the conduction-band bottom. No negative state was found to be stable in the gap (though the crossing (0/−2) lies only 0.10 eV inside the conduction band).", "Counting from the valence-band top, the study from r²SCAN's energies, in HSE06's gap of 0.4 eV, has (+1/0) at 0.23 eV. That puts (+1/0) 0.16 eV below HSE06's conduction-band bottom.", "At a charge of +1, its nearest Si (at first 2.61 Å away) moves about 0.35 Å outwards, and its 3 nearest Pt (at first 2.72 Å away) move about 0.1 Å outwards. At a charge of 0, with one unpaired electron, its nearest Si (at first 2.61 Å away) moves about 0.35 Å outwards, and its 3 nearest Pt (at first 2.72 Å away) move about 0.1 Å outwards.", "The level (+1/0) lies so near the valence-band top that the charge +1 may not be stable.", "The remaining notes are on the crystal's structure and ground state.", "The ground state's band edges weren't searched for again with spin–orbit coupling, so its gap with that may be too wide.", "Without spin–orbit coupling, a narrow gap in r²SCAN of a compound of Sb, Te, Hg or Tl can be too wide as well as too narrow."]}, "run_times": {"this_property": ["Our DFT code, r²SCAN DFPT permittivity and Born charges with their ground state (24 atoms, 90 k-points, further k-points of its own for the field's response): 2.4 min on 16 vCPUs (AMD EPYC).", "Our DFT code, RPA@r²SCAN dielectric matrix at one q-point with its ground state (24 atoms, 2 k-points, 1,953 empty bands, 150 eV screening cutoff): 99 s on 16 vCPUs (AMD EPYC).", "Our DFT code, DD-RSH-CAM single point (24 atoms, 54 k-points): 4.2 min on 32 vCPUs (AMD EPYC).", "Our DFT code, DD-RSH-CAM's screened stand-in single point with band energies, 3 runs (24 atoms, 54 k-points): from 7.7 min (bands at 8 k-points) to 15 min (bands at 14 k-points) on 32 vCPUs, summing to 34 min.", "Our DFT code, r²SCAN single point (24 atoms, 18 k-points): 10 s on 4 vCPUs (AMD EPYC).", "Our DFT code, HSE06 single point with band energies, 3 runs (24 atoms, 54 k-points): from 5.7 min (bands at 14 k-points) to 9.5 min (bands at 15 k-points) on 32 vCPUs (AMD EPYC), summing to 22 min.", "Our DFT code, r²SCAN single point with band energies (24 atoms, 75 k-points, bands at 4 k-points): 38 s on 4 vCPUs (AMD EPYC).", "Our DFT code, r²SCAN DFPT permittivity and Born charges with their ground state (24 atoms, 18 k-points): 25 min on 4 vCPUs (AMD EPYC).", "Our DFT code, r²SCAN DFPT Γ-point phonons with their ground state (24 atoms, 18 k-points): 31 min on 16 vCPUs (AMD EPYC).", "pydefect, finite-size charge corrections, 28 runs: 2 to 4 s each on 4 vCPUs, summing to 64 s.", "Our DFT code, DD-RSH-CAM single point of a supercell, 5 runs (1 k-point): from 3.6 min (95 atoms) to 13 min (95 atoms, spin-polarised) on 4 vCPUs (Intel Xeon), summing to 35 min.", "Its runs, timed or not, include those on the perfect crystal, and the semilocal search for the defect's structures."]}}